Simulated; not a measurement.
{"material": "amorphous Hf₇₆Zr₁₇Y₇ oxynitride with 47% N", "nominal_atomic_percent": {"Hf": 29.33, "N": 28.86, "O": 32.55, "Y": 2.7, "Zr": 6.56}, "how_its_cells_were_made": "The learned potential PET-MAD-S 1.6 cooled 6 melts of about 99 atoms (starting temperature 4400 to 4500 K) at 96 to 99 K/ps, with its pressure corrected to DFT's, to 45% of their starting temperature, and then to 300 K in a few ps. VASP, in r²SCAN+rVV10 without spin, then relaxed each glass's atoms and volume at 0 K. Springs kept the hot anions from pairing. So fast a quench leaves more disorder than a real glass has, and the composition may really crystallise or unmix.", "cells": 6, "density": {"method": "The volume that VASP's r²SCAN+rVV10 gave after the learned potential's quench.", "known_error": "It was 4% from the measured density (root mean square) in 45 oxide glasses and dense films.", "g_per_cm3": 8.96}, "thermal_conductivity": {"method": "Calculated by the harmonic theory of Allen and Feldman, in r²SCAN+rVV10 without spin, by our plane-wave PAW DFT code. That relaxed each cell's atoms again at its volume, to 0.003 eV/Å, and found its force constants by perturbation theory, at 500 eV and Γ. They were interpolated to 4×4×4 wavevectors, with the long-ranged forces of the Born charges. A mode's diffusivity sums its couplings to the others by the heat flux, and we gave that sum's delta function a Gaussian's standard deviation of 1.1 to 1.2 meV, which is four spacings of the lower half of the modes. The modes have Bose–Einstein statistics, and the structure is frozen at every temperature. Anharmonicity, the long free paths of sound waves, any electrons' heat and a film's interfaces are left out.", "known_error": "It usually reads low, and it failed its check on films. For about 55 bulk oxide glasses at room temperature, it gave a median 0.8 of the measured value, and 0.65 to 1.1 for eight in ten. About a quarter of those were measured as diffusivities, which we multiplied by our own heat capacities. For 19 oxide and nitride films the median was 0.8 too, but that range was 0.5 to 1.6, and it predicted the changes between one laboratory's films no better than assuming none. In–Zn and In–Ga–Zn oxides read 0.45 to 0.75, and no oxide of Hf or Zr could be checked. Other temperatures are nearly unchecked, and the cold values can be much lower still, as Si₃N₄'s was at 100 K.", "numerical_tests": "In tests on three to fourteen oxide cells each, other k-points, a higher cutoff or HSE06 moved the value at 300 K by under 2%. Twice the atoms moved Al₂O₃'s by 2%, and SiO₂'s by −1 ± 8%. VASP's force constants, with our own sum, agreed within 3% in two cells.", "at_300_k_w_per_m_k": 0.815, "its_standard_error_over_the_cells": 0.008, "by_cell_at_300_k_w_per_m_k": {"1": 0.813, "2": 0.818, "3": 0.839, "4": 0.791, "5": 0.832, "6": 0.799}, "thermal_diffusivity_at_300_k_mm2_per_s": 0.337, "by_temperature_w_per_m_k": {"100 K": 0.411, "150 K": 0.558, "200 K": 0.671, "250 K": 0.755, "300 K": 0.815, "400 K": 0.891, "500 K": 0.933, "600 K": 0.959}}, "minimum_thermal_conductivity": {"method": "Cahill and Pohl's formula, for comparison, with the speeds of sound from Voigt's averages of VASP's r²SCAN+rVV10 elastic constants. For those a learned potential proposed how the ions follow a strain.", "known_error": "For about 75 oxides and nitrides, the value at 300 K was a median 1.0 times the measured one, and 0.7 to 1.6 for eight in ten. Such cells' Young's moduli average about a fifth under the measured ones, so the speeds are probably a tenth low.", "longitudinal_and_transverse_speeds_km_per_s": [5.03, 2.61], "at_300_k_w_per_m_k": 0.92, "at_high_temperature_w_per_m_k": 1.0}, "thermodynamics": {"method": "Our harmonic sums over the same r²SCAN+rVV10 modes of our DFT code, at constant volume.", "known_error": "They weren't checked against measurements. They leave out anharmonicity, expansion, the glass transition and the configurational entropy.", "heat_capacity_j_per_g_k": {"100 K": 0.117, "150 K": 0.171, "200 K": 0.214, "250 K": 0.247, "300 K": 0.27, "400 K": 0.301, "500 K": 0.318, "600 K": 0.329}, "vibrational_entropy_at_300_k_j_per_k_and_mole_of_atoms": 20.5, "zero_point_energy_mev_per_atom": 67.2}, "vibrations": {"method": "Our sums over the same harmonic r²SCAN+rVV10 modes and Allen–Feldman diffusivities of our DFT code, with the cells pooled. A participation ratio is 1 where all atoms share a mode's energy equally.", "known_error": "They weren't checked against measurements. In four cells of various glasses, VASP's wavenumbers agreed within about 5 cm⁻¹ (root mean square). So small a cell describes the lowest band poorly, and overstates a localised mode's participation ratio.", "columns": ["per cent of the modes", "their mean diffusivity in mm²/s", "per cent of the conductivity at 300 K", "their mean participation ratio at Γ", "per cent of the infrared intensity at Γ, by the Born charges of every cell"], "by_wavenumber_per_cm": {"0 to 50": [1.7, 0.906, 6.1, 0.16, 0.2], "50 to 100": [8.3, 0.484, 15.6, 0.25, 0.8], "100 to 150": [11.6, 0.382, 16.8, 0.26, 1.4], "150 to 200": [9.3, 0.347, 11.9, 0.3, 2.3], "200 to 250": [8.1, 0.251, 7.3, 0.31, 4.3], "250 to 300": [6.4, 0.204, 4.5, 0.28, 10.1], "300 to 350": [5.9, 0.261, 4.9, 0.27, 16.3], "350 to 400": [6.1, 0.322, 5.9, 0.29, 14.0], "400 to 450": [6.6, 0.353, 6.5, 0.3, 14.8], "450 to 500": [7.1, 0.32, 5.9, 0.3, 11.2], "500 to 550": [6.9, 0.287, 4.7, 0.29, 9.4], "550 to 600": [5.9, 0.285, 3.6, 0.28, 5.1], "600 to 650": [4.1, 0.286, 2.3, 0.25, 3.6], "650 to 700": [3.8, 0.3, 2.0, 0.26, 1.9], "700 to 750": [3.8, 0.242, 1.4, 0.22, 1.6], "750 to 800": [2.7, 0.158, 0.6, 0.13, 1.6], "800 to 850": [1.2, 0.074, 0.1, 0.06, 0.9], "850 to 900": [0.5, 0.025, 0.0, 0.03, 0.3], "900 to 950": [0.1, 0.019, 0.0, 0.02, 0.1]}}, "dielectric_response": {"method": "Perturbation theory in r²SCAN+rVV10 by our DFT code, on a shifted 2×2×2 mesh, with the ions' part from the harmonic modes at Γ. One soft mode can dominate that part in a cell, so these are medians over every cell.", "known_error": "These weren't themselves checked against measurements. In 356 oxide cells both constants were a median 2% above those of a method in VASP, whose static constant erred by about 25% against measured oxides. That one was 1.6 to 1.8 times too high for five of nine films with much La or Zr, and only 0.4 to 0.6 of the four highest measured constants, those of Nb₂O₅, SrTa₂O₆, LaLuO₃ and a bismuth borate.", "electronic_dielectric_constant": 5.95, "static_dielectric_constant": 26.7, "mean_born_charges_e": {"Hf": 4.78, "N": -3.31, "O": -2.72, "Y": 4.14, "Zr": 5.01}}, "run_times": ["r²SCAN+rVV10 relaxation, perturbation theory with a field and Allen–Feldman sums in our DFT code, 6 runs (96 to 101 atoms): 720 to 1,035 s each on 16 vCPUs (AMD EPYC)."]}